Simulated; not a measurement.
{"formula": "ZrPd2Si2", "space_group": "I4/mmm", "property": "phonon-limited electrical resistivity", "method": {"name": "Harmonic phonons and their coupling to the electrons by linear response in r²SCAN, without spin–orbit coupling, and then the Boltzmann equation, whose result our own script scales to the converged plasma energy", "program": "dft", "known_error": "In our tests it gave 0.35 to 1.6 times the measured resistivities of 37 compounds, and typically 0.85 times."}, "notes": ["The mesh of phonons stands for a supercell 11 Å wide. The electrons' smearing of 0.4 eV, with which the phonons were calculated, can hide a weak charge-density wave. For the sums over the Fermi surface, the phonons and their coupling were interpolated onto a much denser mesh.", "The resistivity that is given without an axis is the inverse of the conductivity's mean over directions, the mean free path is a mean too, and the plasma energy a root mean square.", "In our tests on 20 superconductors, λ in r²SCAN was typically 1.5 times the value inferred from experiment."], "caution": "Some of these results are doubtful; see the notes after them.", "values": {"resistivity_300K_microohm_cm": 21, "resistivity_by_axis_300K_microohm_cm": {"a": 28, "c": 14}, "resistivity_rise_300K_percent_per_K": 0.36, "resistivity_77K_microohm_cm": 3.8, "resistivity_of_8nm_wire_along_best_of_three_axes_300K_microohm_cm": 23, "current_weighted_mean_free_path_300K_nm": 5.7, "drude_lifetime_300K_fs": 7.7, "electronic_thermal_conductivity_by_wiedemann_franz_300K_W_per_m_K": 35, "plasma_energy_eV": 5.5, "plasma_energy_by_axis_eV": {"a": 4.8, "c": 6.7}, "root_mean_square_fermi_speed_1e6_m_per_s": 0.63, "states_of_both_spins_at_fermi_level_per_eV_per_atom": 0.46, "electron_phonon_coupling_lambda": 0.53, "transport_electron_phonon_coupling": 0.57, "phonon_energy_below_which_half_of_the_transport_coupling_lies_meV": 14, "phonon_energy_below_which_half_of_the_resistivity_at_77K_lies_meV": 11}, "structure": {"cell": {"a": 3.934, "c": 10.208}, "sites": [["Zr", "2a", 0, 0, 0], ["Pd", "4d", 0, 0.5, 0.25], ["Si", "4e", 0, 0, 0.3884]], "relaxed_in": "r²SCAN", "starting_structure": "a calculated one, made by putting other elements into a structure from the Materials Project or the Crystallography Open Database and relaxing it with the learned potential PET-OMat"}, "ground_state": {"method": "r²SCAN", "program": "dft", "energy_above_hull_meV_per_atom": 15, "magnetic_order": "none"}, "notes_on_the_results": {"notes": ["In μΩ cm, the resistivity is 1207 times the transport coupling, λ_tr, over the square of the plasma energy in eV, times 0.96 for how fully 300 K excites the phonons, and times 0.96 for the rest: the current favours the states that scatter least, and the bands change within kT of the Fermi level. The rise with temperature and the value at 77 K are by Ziman's formula, which at 77 K lay 10 to 80% above the full Boltzmann equation in our tests.", "The wire is a square one along c, the best of three directions at right angles, whose walls scatter every electron diffusely. Wires in other directions may differ: in our two tests on cubic metals, they gave up to 7% more in NiAl, and about twice as much in ReO₃.", "The mean free path isn't scaled to the converged plasma energy, and its convergence with the mesh for the Fermi surface wasn't checked. With an eighth of the points on the mesh for the Fermi surface, the resistivity comes out 1% lower, and the wire's differs by 1%. The full mesh's density of states is within 3% of the converged one. The phonons' own mesh wasn't refined. At q = (0.5, 0, 0.5) in the reciprocal axes of the cell that is given, where a distortion would double the primitive cell, the phonons are merely interpolated, so an instability there could be missed."]}, "run_times": {"this_property": ["r²SCAN single point, 2 runs (5 atoms): 5 s (128 k-points) and 15 s (1,125 k-points) on 4 vCPUs (Intel Xeon).", "r²SCAN relaxation (5 atoms, 512 k-points, 3 steps): 13 s on 4 vCPUs (Intel Xeon).", "r²SCAN DFPT electron–phonon coupling with its ground state, Boltzmann resistivity and Eliashberg equations (5 atoms, 432 k-points, 16-point q-mesh, 8,192-point fine k- and q-mesh): 32 min on 16 vCPUs (AMD EPYC).", "Together these used 8.5 vCPU-hours."]}}